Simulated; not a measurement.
{"formula": "ScCo4Zn", "space_group": "F-43m", "property": "magnetic ground state among collinear orders", "method": {"name": "r²SCAN", "program": "dft", "known_error": "On metals of V to Ni other than oxides and halides in our tests, it told rightly whether a magnet has a net moment or is an antiferromagnet in 82 of 96, made strong magnets' net moments 14% too large on average, and gave moments to 13 of 22 that have no magnetic order. Its competing phases and elements may have used one too. Put on one zero, their energies agreed within 0.13 meV per atom in nine of ten, but about one magnetic run in fifty ended in another state."}, "notes": ["The moments are spins alone, and a site's is that within a sphere whose radius is about 0.4 of its atom's shortest bond.", "Moments that are too large can reverse the polarisation's sign, as they do in iron.", "r²SCAN puts the magnetic metals Cr, Fe and Co too low in energy beside many of their compounds, so one that has been made can seem unstable, most of all where that element is among its competing phases.", "In our tests r²SCAN made most magnetic metals' net moments too large, a few by over half. A weak moment can be several times too large, and even a large one may not be real."], "caution": "Some of these results are doubtful; see the notes after them.", "values": {"magnetic_order": "ferromagnetic", "kind_of_order_is_decided_in_this_method": true, "net_moment_μB_per_formula_unit": 5.88, "magnetisation_T": 0.89, "site_moments_μB": {"Sc": -0.38, "Co": 1.76, "Zn": -0.06}, "spin_polarisation_at_fermi_level_percent": -55, "list_of_orders": [{"order": "parallel spins", "energy_meV_per_magnetic_atom": 0}, {"order": "spins opposed in 1/4 of the Co–Co pairs at 2.39 Å and half at 4.14 Å", "energy_meV_per_magnetic_atom": 90}, {"order": "spins opposed in 1/3 of the Co–Co pairs at 2.39 Å and 2/3 at 4.14 Å", "energy_meV_per_magnetic_atom": 115}, {"order": "spins opposed in 2/3 of the Co–Co pairs at 2.39 Å and 1/3 at 4.14 Å (1.4 μB on Co)", "energy_meV_per_magnetic_atom": 243}]}, "structure": {"cell": {"a": 6.762}, "sites": [["Sc", "4a", 0, 0, 0], ["Co", "16e", 0.625, 0.625, 0.625], ["Zn", "4c", 0.25, 0.25, 0.25]], "relaxed_in": "r²SCAN", "starting_structure": "a calculated one from the Open Quantum Materials Database"}, "ground_state": {"method": "r²SCAN", "program": "dft", "energy_above_hull_meV_per_atom": 12}, "notes_on_the_results": {"notes": ["By their coarse meshes of k-points, the list's energies can be several meV off.", "The polarisation is averaged over about 0.1 eV, and is negative since it favours the minority spin.", "The opposed moments on Sc are too small to count in the order's name, and over 0.5 μB they would make it ferrimagnetic.", "This is the lowest state found from nine collinear starts. The list's distances and energies, per Co, are from rougher runs with fewer k-points, on the structure relaxed from parallel spins. With the two compared states relaxed and with the full k-points, the best other state lies 80 meV per Co higher. The list leaves out further states, from +135 up."]}}